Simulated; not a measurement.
{"step": "Nb(CH3)3Cl2* + SiCl3* → Nb(CH3)3Cl* + SiCl4*", "face": "NbSi₂(10-12)", "about": "Part of a network of reactions for the thermal atomic layer deposition of NbSi2 on itself. The slab was cut from the crystal at rev-vdW-DF2's lattice (a = 4.810, c = 6.607 Å), and is 7.6 Å thick, with its lowest 52% of atoms held and Si outermost. In rev-vdW-DF2 it had the lowest surface energy, by only 1 to 3%, of 24 endings of 6 low-index faces that aren't polar, each in its smallest cell, at chemical potentials midway between those of the film's equilibria with its two neighbouring solids. In rev-vdW-DF2's tests of this slab with Cl, CO and an adatom, a finer k-mesh than the energies' moved an energy of adsorption by up to 0.006 eV (0.5%), a wider cell (where the site was the same) by 0.01 eV (1.0%), and more held layers by 0.03 eV (2.5%), where the percentages are of those energies' mean size.", "method": "Plane-wave PAW DFT in our DFT code. rev-vdW-DF2 made the structures and vibrations, from starts that learned potentials proposed, and r²SCAN+rVV10, optB88-vdW and RPBE are single points on those structures. optB88-vdW is close kin to rev-vdW-DF2, so their agreement shows little, and RPBE has no dispersion, so it binds large fragments too weakly. A star marks what is adsorbed. Each fragment is alone in its cell on a clean face, where a film that grows is crowded and rough. Energies are electronic, with no zero-point energy unless they say so. The slab is Nb36Si80, with its lowest 60 atoms held, in a cell of 2.05 nm² by 25 Å, with a dipole correction. Its k-mesh is 2×2 shifted for structures and 2×2 shifted for energies, which are extrapolated from a Gaussian smearing of 0.2 eV. Each energy had a search for lower electronic states. rev-vdW-DF2's also tested for a magnet, and the other methods have spin only where it found one. Wavenumbers are with the slab held still, so by the reduced mass the stretch of a bond to one of its atoms is too low, by up to about half where that atom is much the lighter. Reactants and products are each at their lowest found, and apart, from runs that aren't among those timed here. For a metal complex that any cycle doses, a whole silane, H2, O2, O3 and N2O, that is only among the forms in which it lands from the gas. Atoms count as bonded within 1.22 times the sum of their covalent radii plus 0.1 Å, and hollows of different stacking aren't told apart.", "search": "The learned potential PET-MAD began 36 scans and 80 guesses with the bonds half made, and refined the lowest. Another learned potential climbed from 32 copies of the lowest tops. DFT tried 1 of the lowest paths, and a lower one may exist. Moves between sites and conformers are taken to be faster than the step. One calculator jumped between all these structures, which is the likely cause of any warning on its trajectory's energy.", "known_errors": ["Against 15 barriers of small molecules on Ru, Rh, Ir and NiAl, derived from measurements (three are those of functionals that match molecular beams, one of them RPBE), the mean absolute error was 0.41 eV (46% of the mean size) in rev-vdW-DF2, 0.50 (55%) in r²SCAN+rVV10, 0.35 (39%) in optB88-vdW and 0.16 (18%) in RPBE. On average rev-vdW-DF2 put the 7 from the gas 0.56 eV (77%) too low, the 5 splittings on the surface 0.29 eV (31%) too low and the 3 recombinations 0.28 eV (22%) too high. In rev-vdW-DF2, 29 differences between them of over 0.2 eV (0.87 on average) were 58% off, and 86% had the right sign. So rev-vdW-DF2 missed our pass mark (0.2 eV and 25%, with differences under 50% off and 85% right in sign). RPBE met it. Trends between faces are barely tested. No measured case had a halogen, a precursor or a large ligand, or was on Mo or a silicide.", "In all 26 whole reactions that were checked against tabulated enthalpies (of metal halides, carbonyls and RuO₄), all four methods put the way from the gaseous precursor to the film too far uphill, by a mean 1.6 to 1.9 eV a molecule (47% to 57% of the mean size). Their spread doesn't show this error, and how it's shared among the steps is unknown.", "A random 162 steps were searched again on PET-MAD alone, about three times as hard and from another seed. In rev-vdW-DF2 its top was over 0.1 eV lower (about 14% of a typical barrier) in 24, and that much higher in 11. Only 10 of the lower ones were converged saddles that lead to the products, and those were at most 0.5 eV lower.", "As a test of the program alone, VASP made r²SCAN+rVV10 single points on the same structures for 1099 steps of smaller fragments without spin. Its barriers differed from our DFT code's by a mean 0.004 eV (0.6% of their mean size), and by at most 0.03."], "outcome": "On the lowest proposed path DFT couldn't converge this step's saddle, so the barrier is only an estimate, which may be too high or too low. The top is no stationary point: DFT relaxed it with its reacting coordinates held where PET-MAD's path was highest, and with springs on any other bond within the adsorbate that was about to part. Its distances from the slab were held too, as a first relaxation slid away from that point or was otherwise unsound. ", "reaction_energy_eV": {"rev-vdW-DF2": 0.58, "r²SCAN+rVV10": 0.3, "optB88-vdW": 0.6, "RPBE": -0.36, "range": "0.96 eV, 209% of their mean size (0.30 eV without RPBE)", "signs": "differ, but only by RPBE's"}, "in_rev-vdW-DF2": {"apart": {"Nb(CH3)3Cl2*": "Nb to 3 Nb and 3 Si; C to 1 Si; C to 1 Nb; H to 1 Nb; Cl to 1 Nb (×2)", "SiCl3*": "Si to 1 Nb; Cl to 1 Nb", "Nb(CH3)3Cl*": "Nb to 2 Nb and 5 Si; C to 1 Nb and 1 Si; H to 1 Nb (×2); C to 1 Nb; Cl to 1 Si", "SiCl4*": "no bond to the slab"}, "at_the_top": {"bonds_to_the_slab_Å": {"Nb1–Si(s)": [2.52, 2.53, 3.11], "Nb1–Nb(s)": [2.95, 3.05, 3.68], "C2–Si(s)": [1.97], "C10–Si(s)": [1.95], "Cl14–Nb(s)": [2.55], "Cl15–Si(s)": [2.53], "Cl15–Nb(s)": [2.65], "Si17–Si(s)": [2.38]}, "own_bonds_Å": {"Nb1–C2": 2.66, "Nb1–C6": 2.24, "Nb1–C10": 2.67, "Nb1–Cl14": 2.48, "Cl16–Si17": 2.14, "Si17–Cl18": 2.07, "Si17–Cl19": 2.1}, "bader_charge_e": -1.85, "bader_charges_e": {"Nb1": 1.18, "C2": -0.67, "C6": -0.39, "C10": -0.71, "Cl14": -0.6, "Cl15": -0.63, "Cl16": -0.73, "Si17": 1.9, "Cl18": -0.72, "Cl19": -0.72}, "work_function_eV": {"clean": 4.98, "with_it": 4.9}, "d_band_centre_of_the_bonded_atoms_when_clean_eV": 0.62, "largest_move_of_a_slab_atom_Å": 0.83, "wavenumbers_cm-1": "12i 23 51 63 78 87 90 104 108 113 115 123 134 153 156 165 175 186 190 202 233 239 246 259 271 295 347 388 446 452 470 485 520 576 626 656 708 712 738 1155 1211 1222 1329 1350 1372 1386 1391 1417 2771 2902 2909 2946 2973 2982 3019 3022 3032", "structure_Å": "Nb1 0.00 0.00 1.11; C2 -2.50 0.76 1.60; H3 -3.53 0.38 1.50; H4 -2.00 -0.01 2.24; H5 -2.49 1.71 2.14; C6 0.20 0.25 3.33; H7 1.29 0.26 3.54; H8 -0.22 1.19 3.70; H9 -0.24 -0.58 3.90; C10 0.32 -2.48 2.04; H11 1.03 -3.31 1.88; H12 0.92 -1.72 2.57; H13 -0.51 -2.81 2.68; Cl14 0.37 2.44 1.41; Cl15 3.56 -0.53 1.54; Cl16 7.99 -2.53 2.19; Si17 6.08 -1.64 1.78; Cl18 6.23 -0.06 3.12; Cl19 4.89 -3.17 2.57; Si(s) -0.03 -0.46 -1.96; Nb(s) 0.78 1.99 -1.07; Nb(s) -2.40 -1.60 -1.17; Nb(s) 2.17 -0.87 -0.68; Si(s) -1.88 0.99 -0.26; Si(s) -0.22 -2.33 0.17; Si(s) 3.26 1.47 0.03; Si(s) 6.52 -1.39 -0.54"}}, "notes": ["SiCl4* is taken as it lands from the gas, with no full bond from its Si to the slab. A form with one may be much lower, and may be the one in which it lands on another face.", "Whatever has over nine atoms other than H is in a wider cell than the rest. Each energy is taken against its own cell's clean slab."], "notes_on_the_results": {"doubts": ["The top moves an atom of the slab by 0.83 Å, so it doesn't simply lie on the face as that was cut."]}, "run_times": ["a search for a fragment's poses with the learned potential PET-MAD (131 atoms): 1,945 s on 16 vCPUs (Intel Xeon).", "a search for a step's saddles with the learned potential PET-MAD (135 atoms): 4,147 s on 16 vCPUs (AMD EPYC).", "rev-vdW-DF2 search for a saddle and its ends in our DFT code, with the learned potential PET-MAD choosing the steps, 2 runs (135 atoms): 2,662 to 3,167 s each on 16 vCPUs (Intel Xeon).", "rev-vdW-DF2 relaxation of a slab in our DFT code (116 atoms): 73 s on 16 vCPUs (AMD EPYC).", "rev-vdW-DF2 single point on a slab in our DFT code, with a search for lower electronic states, 3 runs (116 to 135 atoms): 48 to 345 s each on 16 vCPUs (AMD EPYC).", "r²SCAN+rVV10 single point on a slab in our DFT code, with a search for lower electronic states, 2 runs (116 to 135 atoms): 156 to 199 s each on 16 vCPUs (AMD EPYC).", "optB88-vdW single point on a slab in our DFT code, with a search for lower electronic states, 2 runs (116 to 135 atoms): 54 to 70 s each on 16 vCPUs (AMD EPYC).", "RPBE single point on a slab in our DFT code, with a search for lower electronic states, 2 runs (116 to 135 atoms): 42 s each on 16 vCPUs (AMD EPYC).", "searches for saddles and their ends with a learned potential, and not DFT (135 atoms): 31 s on one shared H100.", "rev-vdW-DF2 relaxation of a held top in our DFT code, with the learned potential PET-MAD choosing the steps (135 atoms): 159 s on 16 vCPUs (AMD EPYC).", "rev-vdW-DF2 force constants of an adsorbate by finite differences in our DFT code, 4 runs (135 atoms): 724 to 2,079 s each on 16 vCPUs (AMD EPYC, Intel Xeon)."]}